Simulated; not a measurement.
{"formula": "Y2CoGe3", "space_group": "Cm", "property": "plasma frequency and Fermi velocity", "method": {"name": "r²SCAN", "program": "The DFT code and BoltzTraP2 26.3.1", "known_error": "In our tests on 28 metals, its plasma frequencies missed the measured ones by 13% in the median and were mostly too high, most of all in the magnets Fe and FeSn, at 1.7 and 2.6 times the measured."}, "notes": ["BoltzTraP2 interpolated the bands from 485 irreducible k-points. The sums over the Fermi surface are at 300 K, without spin–orbit coupling. The plasma frequency is Drude's, unscreened. All electrons are taken to have one mean free path λ, which isn't calculated. Correlations that make electrons heavier are left out.", "The remaining notes are on the crystal's structure and ground state.", "r²SCAN puts the magnetic metals Cr, Fe and Co too low in energy beside many of their compounds, so one that has been made can seem unstable, most of all where that element is among its competing phases."], "values": {"plasma_frequency_eV": 2.84, "rms_fermi_velocity_1e5_m_per_s": 3.51, "resistivity_times_mean_free_path_1e-16_ohm_m2": 21.9, "lowest_plasma_frequency_eV": 2.24, "highest_plasma_frequency_eV": 3.19, "resistivity_times_mean_free_path_along_best_axis_1e-16_ohm_m2": 17.2, "resistivity_times_mean_free_path_along_worst_axis_1e-16_ohm_m2": 33.5}, "structure": {"cell": {"a": 10.499, "b": 4.152, "c": 6.96, "beta": 130.83}, "sites": [["Y", "2a", 0, 0, 0], ["Y", "2a", 0.1125, 0, 0.5861], ["Co", "2a", 0.3804, 0, 0.542], ["Ge", "2a", 0.3646, 0, 0.1815], ["Ge", "2a", 0.6591, 0, 0.9161], ["Ge", "2a", 0.7565, 0, 0.4312]], "relaxed_in": "r²SCAN", "starting_structure": "a calculated one from the Alexandria database"}, "ground_state": {"method": "r²SCAN", "program": "dft", "energy_above_hull_meV_per_atom": 120, "magnetic_order": "none"}, "notes_on_the_results": {"notes": ["The plasma frequency is 3.19 eV along b, 3.00 at 19° from the normal to the bc plane and 2.24 at 19° from c, with a root mean square of 2.84. On their own k-mesh, these sums have 0.48 states per eV and atom at the Fermi level.", "The resistivity times λ is 17.2 × 10⁻¹⁶ Ω m² along b, 20.6 at 14° from the normal to the bc plane and 33.5 at 14° from c, with a harmonic mean of 21.9."]}, "run_times": {"this_property": ["r²SCAN single point with band energies (6 atoms, 400 k-points, bands at 186 k-points): 40 s on 4 vCPUs (Intel Xeon).", "r²SCAN single point with band energies, 2 runs (6 atoms, 400 k-points): 7 s (bands at 320 k-points) and 18 s (bands at 485 k-points) on 16 vCPUs.", "BoltzTraP2, band interpolation and Boltzmann transport, 2 runs (6 atoms): 4 s (4 bands, 186 irreducible k-points) and 4 s (5 bands, 485 irreducible k-points) on 4 vCPUs (AMD EPYC).", "Together these used 9.9 vCPU-minutes."]}}